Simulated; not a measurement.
{"formula": "Ti4MoIr5", "space_group": "P4/mmm", "property": "relaxed structure and formation energy", "method": {"name": "r²SCAN", "program": "dft", "known_error": "On alloys and other crystals with few anions or none in our tests, it missed measured formation enthalpies by 0.05 eV per atom and volumes by 1.5% on average. Its competing phases and elements may have used any of our builds. Put on one zero, their energies agreed within 0.13 meV per atom in nine of ten, but about one magnetic run in fifty ended in another state."}, "notes": ["A learned potential took the relaxation's first steps, and DFT finished it. No distortion of lower symmetry was looked for, except any that an order of spins or orbitals brings, so the crystal may be unstable against one.", "The values with spin–orbit coupling rest on a further run, with no atom moved. All the others leave it out.", "The hull is built from a list of measured and predicted phases of these elements, in the same method. Most of those were relaxed by a learned potential and then loosely by DFT, which in a few left the potential's cell as it was.", "In our tests the cohesive energies of 22 transition metals missed by 0.4 eV per atom on average, and a compound carries its elements' errors in proportion.", "The states at the Fermi level are averaged over about 0.1 eV.", "A label such as Ti1 counts that element's sites, in the structure's order.", "The formation energy is relative to ω-Ti (lower in r²SCAN than its usual form), bcc Mo and fcc Ir.", "Our list of phases has no other structure of this formula, so none was compared."], "structure": {"cell": {"a": 2.877, "c": 17.921}, "sites": [["Ti", "2g", 0, 0, 0.2041], ["Ti", "2g", 0, 0, 0.4014], ["Mo", "1a", 0, 0, 0], ["Ir", "1d", 0.5, 0.5, 0.5], ["Ir", "2h", 0.5, 0.5, 0.1048], ["Ir", "2h", 0.5, 0.5, 0.3033]], "relaxed_in": "r²SCAN", "before_relaxation": {"source": "a calculated one from the Alexandria database", "space_group": "P4/mmm", "cell": {"a": 2.89, "c": 18.041}, "sites": [["Ti", "2g", 0, 0, 0.2046], ["Ti", "2g", 0, 0, 0.4016], ["Mo", "1a", 0, 0, 0], ["Ir", "1d", 0.5, 0.5, 0.5], ["Ir", "2h", 0.5, 0.5, 0.1044], ["Ir", "2h", 0.5, 0.5, 0.3035]]}}, "values": {"formation_energy_eV_per_atom": -0.777, "energy_above_hull_meV_per_atom": 93, "cohesive_energy_eV_per_atom": 6.78, "band_gap_eV": 0.0, "states_at_fermi_level_per_eV_per_atom": 0.82, "unenhanced_sommerfeld_coefficient_mJ_per_K2_per_mol_of_atoms": 1.93, "density_g_per_cm3": 13.97, "volume_Å3_per_atom": 14.84, "magnetic_order": "none", "formation_energy_with_spin_orbit_eV_per_atom": -0.772, "band_gap_with_spin_orbit_eV": 0.0, "states_at_fermi_level_with_spin_orbit_per_eV_per_atom": 0.82, "dimensions_of_bonding": 3, "is_polar": false, "nearest_neighbours_Å": {"Ti–Ir": 2.69, "Mo–Ir": 2.77}, "neighbours": {"Ti1": "8 Ir at 2.70 Å and 4 Ti at 2.88 Å [cuboctahedron]", "Ti2": "8 Ir at 2.69 Å and 4 Ti at 2.88 Å [cuboctahedron]", "Mo": "8 Ir at 2.77 Å and 4 Mo at 2.88 Å [cuboctahedron]", "Ir1": "8 Ti at 2.69 Å and 4 Ir at 2.88 Å [cuboctahedron]", "Ir2": "4 Ti at 2.70 Å, 4 Mo at 2.77 Å and 4 Ir at 2.88 Å [cuboctahedron]", "Ir3": "8 Ti (4 at 2.69 and 4 at 2.70 Å) and 4 Ir at 2.88 Å [cuboctahedron]"}, "shortest_distances_of_other_pairs_Å": {"Ti–Mo": 3.66}, "lowest_mixture_of_other_formulas": [{"formula": "Ti5MoIr6", "space_group": "Immm", "share_of_atoms": 0.96, "formation_energy_eV_per_atom": -0.892, "structure_is_by_analogy": true}, {"formula": "MoIr", "space_group": "Pmma", "share_of_atoms": 0.04, "formation_energy_eV_per_atom": -0.34, "structure_is_from": "the Materials Project"}], "energy_above_that_mixture_meV_per_atom": 93}, "notes_on_the_results": {"notes": ["No lower state came from starting with parallel or opposed spins."]}, "run_times": {"relaxation_and_ground_state": ["The learned potential PET-MAD, first guess at the structure, which DFT may not use (10 atoms): 12 s on 4 vCPUs (AMD EPYC).", "r²SCAN single point, 8 runs (10 atoms): from 14 s (242 k-points, light settings) to 49 s (242 k-points, spin-polarised, light settings) on 4 vCPUs (Intel Xeon), summing to 3.6 min.", "r²SCAN single point, 4 runs (20 atoms, spin-polarised, light settings): from 6 s (121 k-points) to 23 s (144 k-points) on 16 vCPUs, summing to 51 s.", "r²SCAN relaxation (10 atoms, 242 k-points, 5 steps): 32 s on 4 vCPUs (Intel Xeon).", "r²SCAN relaxation (10 atoms, 576 k-points, 4 steps): 7 s on 16 vCPUs (AMD EPYC).", "r²SCAN single point with band energies (10 atoms, 392 k-points, bands at 175 k-points): 28 s on 16 vCPUs (Intel Xeon).", "r²SCAN single point with density of states (10 atoms, 162 k-points, 1,296-point k-mesh for the density of states): 22 s on 4 vCPUs (Intel Xeon).", "r²SCAN+SOC single point with density of states (10 atoms, 162 k-points, 1,296-point k-mesh for the density of states): 16 s on 16 vCPUs (AMD EPYC).", "Together these used 46 vCPU-minutes."]}}